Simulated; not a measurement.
{"formula": "C16H17ClO4", "space_group": "P-1", "property": "electric field gradients and quadrupole couplings", "method": {"name": "r²SCAN+rVV10", "program": "dft", "known_error": "In our tests on 74 crystals, 83 quadrupole couplings of various elements lay typically 10% from the measured ones, and within 25% four times in five, though small ones can be far off."}, "notes": ["The gradients are for atoms at rest. Vzz is the tensor's principal value of largest size. A coupling is the size of eQVzz/h, for the isotope's tabulated quadrupole moment Q (Stone, IAEA, INDC(NDS)-0833, 2021). A site's number counts its element's sites in the structure's order.", "Our tests had no ²H. Where water or a CH₃, NH₃ or NH₄ group turns, a measured coupling is an average, and can be far smaller.", "The remaining notes are on the crystal's structure and ground state.", "In a crystal of molecules, the gap in r²SCAN+rVV10 was typically 35 to 45% narrower than by G₀W₀ in our tests."], "caution": "Some of these results are doubtful; see the notes after them.", "values": {"sites": {"C1": {"Vzz_1e21_V_per_m2": 2.13, "asymmetry": 0.34}, "C2": {"Vzz_1e21_V_per_m2": 2.07, "asymmetry": 0.18}, "C3": {"Vzz_1e21_V_per_m2": -2.72, "asymmetry": 0.53}, "C4": {"Vzz_1e21_V_per_m2": 4.33, "asymmetry": 0.13}, "C5": {"Vzz_1e21_V_per_m2": 2.89, "asymmetry": 0.07}, "C6": {"Vzz_1e21_V_per_m2": 1.99, "asymmetry": 0.58}, "C7": {"Vzz_1e21_V_per_m2": 2.06, "asymmetry": 0.22}, "C8": {"Vzz_1e21_V_per_m2": 2.81, "asymmetry": 0.17}, "C9": {"Vzz_1e21_V_per_m2": -3.23, "asymmetry": 0.46}, "C10": {"Vzz_1e21_V_per_m2": 3.45, "asymmetry": 0.76}, "C11": {"Vzz_1e21_V_per_m2": -4.27, "asymmetry": 0.83}, "C12": {"Vzz_1e21_V_per_m2": -3.56, "asymmetry": 0.13}, "C13": {"Vzz_1e21_V_per_m2": 2.24, "asymmetry": 0.25}, "C14": {"Vzz_1e21_V_per_m2": 1.89, "asymmetry": 0.23}, "C15": {"Vzz_1e21_V_per_m2": 4.27, "asymmetry": 0.04}, "C16": {"Vzz_1e21_V_per_m2": 4.19, "asymmetry": 0.08}, "H1": {"Vzz_1e21_V_per_m2": 2.9, "asymmetry": 0.09, "isotope": "2H", "quadrupole_coupling_size_MHz": 0.2, "highest_NQR_line_MHz": 0.155}, "H2": {"Vzz_1e21_V_per_m2": 2.79, "asymmetry": 0.09, "isotope": "2H", "quadrupole_coupling_size_MHz": 0.193, "highest_NQR_line_MHz": 0.149}, "H3": {"Vzz_1e21_V_per_m2": 2.87, "asymmetry": 0.06, "isotope": "2H", "quadrupole_coupling_size_MHz": 0.198, "highest_NQR_line_MHz": 0.151}, "H4": {"Vzz_1e21_V_per_m2": 2.62, "asymmetry": 0.08, "isotope": "2H", "quadrupole_coupling_size_MHz": 0.181, "highest_NQR_line_MHz": 0.139}, "H5": {"Vzz_1e21_V_per_m2": 2.59, "asymmetry": 0.05, "isotope": "2H", "quadrupole_coupling_size_MHz": 0.179, "highest_NQR_line_MHz": 0.136}, "H6": {"Vzz_1e21_V_per_m2": 2.61, "asymmetry": 0.07, "isotope": "2H", "quadrupole_coupling_size_MHz": 0.18, "highest_NQR_line_MHz": 0.138}, "H7": {"Vzz_1e21_V_per_m2": 2.9, "asymmetry": 0.09, "isotope": "2H", "quadrupole_coupling_size_MHz": 0.201, "highest_NQR_line_MHz": 0.155}, "H8": {"Vzz_1e21_V_per_m2": 2.67, "asymmetry": 0.07, "isotope": "2H", "quadrupole_coupling_size_MHz": 0.184, "highest_NQR_line_MHz": 0.142}, "H9": {"Vzz_1e21_V_per_m2": 2.84, "asymmetry": 0.06, "isotope": "2H", "quadrupole_coupling_size_MHz": 0.196, "highest_NQR_line_MHz": 0.15}, "H10": {"Vzz_1e21_V_per_m2": 2.59, "asymmetry": 0.06, "isotope": "2H", "quadrupole_coupling_size_MHz": 0.179, "highest_NQR_line_MHz": 0.137}, "H11": {"Vzz_1e21_V_per_m2": 2.89, "asymmetry": 0.07, "isotope": "2H", "quadrupole_coupling_size_MHz": 0.2, "highest_NQR_line_MHz": 0.153}, "H12": {"Vzz_1e21_V_per_m2": 2.8, "asymmetry": 0.09, "isotope": "2H", "quadrupole_coupling_size_MHz": 0.193, "highest_NQR_line_MHz": 0.149}, "H13": {"Vzz_1e21_V_per_m2": 2.67, "asymmetry": 0.08, "isotope": "2H", "quadrupole_coupling_size_MHz": 0.184, "highest_NQR_line_MHz": 0.142}, "H14": {"Vzz_1e21_V_per_m2": 2.8, "asymmetry": 0.08, "isotope": "2H", "quadrupole_coupling_size_MHz": 0.193, "highest_NQR_line_MHz": 0.149}, "H15": {"Vzz_1e21_V_per_m2": 2.84, "asymmetry": 0.09, "isotope": "2H", "quadrupole_coupling_size_MHz": 0.197, "highest_NQR_line_MHz": 0.152}, "H16": {"Vzz_1e21_V_per_m2": 2.69, "asymmetry": 0.09, "isotope": "2H", "quadrupole_coupling_size_MHz": 0.186, "highest_NQR_line_MHz": 0.144}, "H17": {"Vzz_1e21_V_per_m2": 2.7, "asymmetry": 0.09, "isotope": "2H", "quadrupole_coupling_size_MHz": 0.187, "highest_NQR_line_MHz": 0.144}, "O1": {"Vzz_1e21_V_per_m2": 17.3, "asymmetry": 0.75, "isotope": "17O", "quadrupole_coupling_size_MHz": 10.7, "highest_NQR_line_MHz": 2.95}, "O2": {"Vzz_1e21_V_per_m2": 17.8, "asymmetry": 0.96, "isotope": "17O", "quadrupole_coupling_size_MHz": 11.0, "highest_NQR_line_MHz": 2.93}, "O3": {"Vzz_1e21_V_per_m2": 17.1, "asymmetry": 0.69, "isotope": "17O", "quadrupole_coupling_size_MHz": 10.6, "highest_NQR_line_MHz": 2.95}, "O4": {"Vzz_1e21_V_per_m2": 17.5, "asymmetry": 0.71, "isotope": "17O", "quadrupole_coupling_size_MHz": 10.8, "highest_NQR_line_MHz": 3.01}, "Cl": {"Vzz_1e21_V_per_m2": 34.8, "asymmetry": 0.15, "Vzz_axis": "towards a neighbouring C", "isotope": "35Cl", "quadrupole_coupling_size_MHz": 68.8, "highest_NQR_line_MHz": 34.6}}}, "structure": {"cell": {"a": 8.936, "b": 9.42, "c": 9.517, "alpha": 74.71, "beta": 72.57, "gamma": 74.08}, "sites": [["C", "2i", 0.0221, 0.1961, 0.3075], ["C", "2i", 0.092, 0.0501, 0.2834], ["C", "2i", 0.0936, 0.3167, 0.2244], ["C", "2i", 0.114, 0.5082, 0.6514], ["C", "2i", 0.1548, 0.2389, 0.791], ["C", "2i", 0.1651, 0.3425, 0.6556], ["C", "2i", 0.2096, 0.0852, 0.7942], ["C", "2i", 0.2313, 0.2891, 0.5217], ["C", "2i", 0.2349, 0.0232, 0.1748], ["C", "2i", 0.2392, 0.2856, 0.1183], ["C", "2i", 0.2545, 0.7568, 0.2291], ["C", "2i", 0.2768, 0.0339, 0.6592], ["C", "2i", 0.287, 0.1365, 0.5226], ["C", "2i", 0.3101, 0.1417, 0.093], ["C", "2i", 0.3398, 0.7806, 0.7866], ["C", "2i", 0.4432, 0.6952, 0.3739], ["H", "2i", 0.0339, 0.9595, 0.3519], ["H", "2i", 0.0876, 0.7865, 0.6055], ["H", "2i", 0.1024, 0.2785, 0.896], ["H", "2i", 0.1018, 0.5701, 0.5394], ["H", "2i", 0.1261, 0.7706, 0.2417], ["H", "2i", 0.2028, 0.5498, 0.6796], ["H", "2i", 0.2001, 0.0071, 0.901], ["H", "2i", 0.2193, 0.7724, 0.857], ["H", "2i", 0.2393, 0.3688, 0.4152], ["H", "2i", 0.3236, 0.6659, 0.169], ["H", "2i", 0.3381, 0.0945, 0.419], ["H", "2i", 0.4014, 0.6727, 0.7544], ["H", "2i", 0.4077, 0.8096, 0.8496], ["H", "2i", 0.4213, 0.1221, 0.008], ["H", "2i", 0.4486, 0.6599, 0.4909], ["H", "2i", 0.5115, 0.605, 0.3123], ["H", "2i", 0.4955, 0.7946, 0.324], ["O", "2i", 0.0358, 0.4618, 0.2406], ["O", "2i", 0.2781, 0.7279, 0.3726], ["O", "2i", 0.3107, 0.8862, 0.1359], ["O", "2i", 0.3331, 0.8865, 0.6501], ["Cl", "2i", 0.3322, 0.4328, 0.0139]], "relaxed_in": "r²SCAN+rVV10", "starting_structure": "a measured one from the Crystallography Open Database"}, "ground_state": {"method": "r²SCAN+rVV10", "program": "dft", "energy_above_hull_meV_per_atom": 243, "magnetic_order": "none"}, "notes_on_the_results": {"notes": ["By Löwdin's projections, Cl's p orbital along the axis of Vzz holds 1.28 electrons, and the two across it 1.94 each on average. These counts move charge from anions to cations, so they compare only between sites with like neighbours, and to about 0.03 electron. In our tests such counts followed large changes of a gradient, but not always those of about 10%.", "Where the asymmetry is near 1, Vzz's sign and axis say little.", "The remaining notes are on the crystal's structure and ground state.", "Its volume ends 6% smaller than in the measured structure from which it began. The calculation leaves out thermal and zero-point expansion."]}, "run_times": {"this_property": ["r²SCAN+rVV10 single point with electric field gradients (76 atoms, 60 k-points): 26 s on 16 vCPUs (AMD EPYC).", "r²SCAN+rVV10 single point (76 atoms, 60 k-points): 48 s on 16 vCPUs (AMD EPYC).", "Together these used 20 vCPU-minutes."]}}